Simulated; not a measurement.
{"material": "amorphous SiO₂/largely crystalline HfO₂ with an oxide layer of 50% Ba and 50% Bi", "family": "dipole layers between amorphous silica and largely crystalline hafnia", "design": {"dopant": "Ba", "codopant": "Bi", "share": 50}, "added_cations_1e14_per_cm2": {"Ba": 3.63, "Bi": 3.63}, "method": "Learned potentials made this structure. NEP89 quenched the two films, and PET-MAD relaxed them, and then, with every mass set to 25 u, melted the middle of the stack at 5000 K, held it at 3200 K for 4.5 ps, cooled it to 1400 K in 9 ps and then to 100 K, and relaxed it. r²SCAN at 500 eV (PAW, Γ point, dipole correction) then relaxed it for up to 12 steps, towards 0.12 eV/Å. Atoms tagged 0 stayed where the potentials put them, and those tagged 2 moved as one body. The undoped stacks' and crystalline oxides' values were calculated beforehand in the DFT code, with the same PAW files. A threshold shift is the vacuum step of a blank, which is the same stack with a layer of HfO₂, less this stack's.", "check_against_measurements": "This method missed its check: for six elements, differences between mean shifts were 0.32 V off, where 0.25 was allowed and predicting no change gives 0.44. That supports a large change's direction, and not its size. The other quantities are unchecked. No measured shift was compared for Ba. No measured shift was compared for Bi.", "limits": "There is no silicon channel, gate metal or fixed charge, and the layer was put at the interface by hand. The potentials have no explicit long-range electrostatics. PET-MAD's energies favour large dipoles more than r²SCAN's do, so it probably exaggerates differences between layers. The slab's free faces can set its gap. The melt's height is fixed by an assumed volume for each oxide, which the added thickness mostly repeats.", "note": "This is one small glass. Its step scatters from glass to glass by 0.6 to 1.2 V, depending on the layer, so only the mean of many is a prediction. A state's shares are as the DFT code divides it among the atoms, and another division would give other shares.", "zero_of_the_shifts": "The blank only adds HfO₂ to HfO₂, which should shift nothing, yet its vacuum step lies 0.26 ± 0.05 V from that of the stack with no layer, for an unknown cause. So the zero of these shifts is unsure by about that much, and those from the blank were mostly more negative than the measured ones.", "threshold_shift_of_all_cells_V": {"mean": -1.156, "standard_error": 0.077, "cells": 127, "mean_from_the_stack_with_no_layer": -0.893}, "r2SCAN": {"vacuum_step_hafnia_less_silica_eV": -1.972, "slab_gap_eV": 3.656, "highest_filled_state_shares": {"O": 0.95, "Si": 0.04, "Hf": 0.0, "Bi": 0.0, "Ba": 0.01}, "lowest_empty_state_shares": {"O": 0.44, "Si": 0.03, "Hf": 0.01, "Bi": 0.48, "Ba": 0.03}, "threshold_shift_V": 0.328, "largest_force_left_eV_per_angstrom": 0.063, "dopants": {"Ba": {"effective_coordination_number": 5.21, "oxygen_bond_angstrom": 2.708, "share_of_its_oxygens_on_Si": 0.32, "share_of_its_oxygens_on_Hf": 0.64}, "Bi": {"effective_coordination_number": 3.57, "oxygen_bond_angstrom": 2.172, "share_of_its_oxygens_on_Si": 0.47, "share_of_its_oxygens_on_Hf": 0.53}}, "Si_O_Si_bridges": 44, "oxygens_on_one_Si": 8, "O_O_bonds": 0}, "structure_from_the_learned_potentials": {"cell_angstrom": [10.5, 10.5, 30.0], "elements": "O Si Si O O Si Si O O Si O O Si O O O O O Si O O O O O O O O O Si O O Si O O O Si Si O O O Si O O O Si O O Si O O Si Si Si O Si O O O O Si O O Si Si Si O Si Si O O O O O O Hf O Hf Hf O O O O Hf Hf O Hf O O O O O O Hf Hf O O Hf Hf O O Hf O O Hf Hf O O O O Hf Hf O O Hf O O Hf O O O O O Hf O O Hf O Hf O Hf O O O O Hf O O O Hf O O O O Hf Bi Bi O Ba Ba Bi Ba O O O O O O O Ba O O Bi", "tags": "011101000001011010001111010101010000000011110111101000111001010111011001112211222121221112221211221122122221111211211122121212111222221211221121111111111111111111", "positions_angstrom": [[0.079, 10.281, 7.816], [3.136, 6.73, 13.58], [6.563, 6.462, 10.172], [1.028, 3.658, 9.999], [1.404, 2.57, 7.612], [6.885, 3.538, 9.163], [5.028, 10.358, 7.18], [2.867, 2.865, 5.502], [10.083, 4.404, 7.835], [9.795, 4.608, 6.224], [2.537, 8.238, 8.584], [6.672, 5.159, 9.226], [1.362, 2.436, 5.99], [7.42, 1.943, 11.865], [4.986, 1.02, 12.229], [9.0, 10.304, 5.656], [5.667, 7.607, 9.452], [5.268, 10.115, 8.759], [1.043, 3.939, 8.412], [8.203, 4.44, 5.873], [8.647, 9.148, 9.223], [10.014, 7.341, 12.697], [9.856, 2.912, 11.918], [0.643, 9.315, 10.092], [4.459, 1.349, 6.876], [0.328, 9.829, 13.651], [0.972, 0.906, 5.6], [4.165, 9.153, 11.154], [0.024, 10.211, 6.178], [3.558, 5.496, 12.593], [4.045, 9.175, 6.647], [5.816, 2.212, 11.536], [6.815, 3.069, 7.656], [0.403, 8.743, 5.657], [2.076, 5.134, 8.017], [9.358, 0.05, 8.868], [3.682, 5.298, 8.239], [0.218, 3.483, 5.463], [10.279, 6.094, 5.774], [7.656, 1.917, 5.537], [4.564, 5.017, 11.44], [0.715, 5.109, 12.279], [5.102, 3.597, 12.025], [1.904, 2.765, 12.397], [0.621, 7.326, 6.397], [3.964, 5.159, 9.901], [4.591, 5.467, 18.85], [5.276, 9.092, 10.0], [6.647, 9.514, 10.827], [2.228, 7.192, 6.186], [9.642, 8.882, 13.205], [4.264, 2.882, 6.348], [7.805, 0.562, 6.402], [8.265, 0.832, 7.947], [8.756, 2.251, 10.962], [8.33, 3.329, 9.843], [5.839, 2.537, 9.92], [6.435, 10.212, 6.397], [4.238, 3.925, 7.605], [0.806, 6.689, 11.938], [4.31, 6.599, 7.485], [0.966, 6.785, 10.346], [3.308, 7.849, 7.195], [0.809, 3.608, 11.622], [1.042, 8.026, 9.256], [9.491, 1.008, 10.189], [7.058, 3.302, 6.085], [8.1, 8.782, 10.668], [2.012, 7.494, 12.685], [5.545, 3.432, 5.468], [0.199, 7.421, 7.981], [8.82, 9.448, 11.934], [4.323, 0.378, 20.867], [8.568, 8.588, 14.418], [4.205, 3.781, 23.011], [0.323, 3.784, 24.485], [5.5, 9.265, 20.335], [3.24, 7.006, 19.477], [5.62, 5.536, 22.528], [3.091, 5.531, 22.723], [2.765, 0.28, 24.534], [4.265, 7.772, 14.051], [6.869, 2.03, 24.111], [0.419, 5.56, 20.272], [8.342, 5.532, 22.723], [6.87, 9.03, 24.112], [2.412, 0.437, 17.056], [9.575, 0.224, 20.913], [0.283, 4.376, 15.626], [8.014, 7.28, 24.535], [5.574, 3.784, 24.483], [5.618, 2.034, 22.526], [3.034, 3.883, 18.799], [1.62, 9.029, 24.113], [1.465, 10.43, 19.889], [10.137, 6.286, 18.442], [1.619, 5.53, 24.114], [4.206, 7.282, 23.012], [6.862, 3.492, 19.939], [9.544, 7.263, 20.837], [1.619, 2.03, 24.111], [0.324, 0.284, 24.485], [0.02, 7.202, 15.964], [9.457, 3.781, 23.011], [9.456, 7.283, 23.012], [0.323, 7.286, 24.487], [0.369, 2.035, 22.528], [5.482, 10.203, 15.12], [9.999, 3.766, 20.792], [8.42, 7.359, 18.608], [5.858, 5.264, 20.395], [3.092, 9.03, 22.723], [2.553, 7.01, 17.614], [1.124, 5.747, 16.942], [8.015, 0.28, 24.534], [1.553, 7.502, 20.404], [8.277, 0.188, 19.025], [4.44, 3.763, 20.934], [2.764, 7.278, 24.536], [3.091, 2.033, 22.722], [9.614, 9.144, 18.672], [8.341, 9.032, 22.723], [3.166, 0.483, 18.789], [2.765, 3.78, 24.537], [0.935, 4.338, 18.518], [9.455, 0.282, 23.01], [4.448, 2.287, 18.668], [5.544, 2.11, 20.395], [2.405, 5.243, 20.219], [4.205, 0.282, 23.01], [5.573, 0.285, 24.484], [0.37, 5.536, 22.529], [8.342, 2.032, 22.721], [5.573, 7.284, 24.487], [0.241, 8.982, 20.44], [0.37, 9.034, 22.527], [6.832, 0.511, 20.356], [3.811, 8.929, 19.235], [6.87, 5.53, 24.113], [5.62, 9.034, 22.528], [4.865, 7.255, 20.843], [7.046, 8.801, 19.116], [8.015, 3.78, 24.536], [0.381, 1.866, 20.351], [2.118, 3.778, 14.793], [5.676, 1.249, 16.528], [7.466, 5.959, 19.536], [0.342, 9.865, 16.25], [1.957, 0.161, 11.708], [5.552, 9.545, 13.047], [8.678, 3.806, 18.066], [2.828, 4.209, 16.835], [7.652, 0.942, 17.291], [9.692, 1.65, 18.794], [7.945, 7.164, 10.667], [5.101, 10.413, 17.967], [5.842, 6.026, 11.552], [2.454, 5.924, 14.838], [4.97, 8.083, 16.594], [2.179, 2.25, 19.646], [7.699, 6.939, 16.797], [8.825, 6.569, 15.001]]}, "structure_after_r2SCAN": {"cell_angstrom": [10.5, 10.5, 30.0], "elements": "O Si Si O O Si Si O O Si O O Si O O O O O Si O O O O O O O O O Si O O Si O O O Si Si O O O Si O O O Si O O Si O O Si Si Si O Si O O O O Si O O Si Si Si O Si Si O O O O O O Hf O Hf Hf O O O O Hf Hf O Hf O O O O O O Hf Hf O O Hf Hf O O Hf O O Hf Hf O O O O Hf Hf O O Hf O O Hf O O O O O Hf O O Hf O Hf O Hf O O O O Hf O O O Hf O O O O Hf Bi Bi O Ba Ba Bi Ba O O O O O O O Ba O O Bi", "tags": "011101000001011010001111010101010000000011110111101000111001010111011001112211222121221112221211221122122221111211211122121212111222221211221121111111111111111111", "positions_angstrom": [[0.079, 10.281, 7.816], [3.226, 6.741, 13.534], [6.614, 6.452, 10.133], [1.027, 3.631, 9.992], [1.404, 2.57, 7.612], [6.917, 3.517, 9.162], [5.028, 10.358, 7.18], [2.867, 2.865, 5.502], [10.083, 4.404, 7.835], [9.795, 4.608, 6.224], [2.537, 8.238, 8.584], [6.709, 5.138, 9.207], [1.362, 2.436, 5.99], [7.456, 1.924, 11.872], [5.023, 1.002, 12.228], [9.0, 10.304, 5.656], [5.728, 7.6, 9.41], [5.268, 10.115, 8.759], [1.043, 3.939, 8.412], [8.203, 4.44, 5.873], [8.671, 9.136, 9.196], [10.083, 7.312, 12.623], [9.879, 2.907, 11.936], [0.637, 9.239, 10.13], [4.459, 1.349, 6.876], [0.427, 9.798, 13.562], [0.972, 0.906, 5.6], [4.238, 9.105, 11.154], [0.024, 10.211, 6.178], [3.635, 5.473, 12.586], [4.045, 9.175, 6.647], [5.855, 2.188, 11.529], [6.815, 3.069, 7.656], [0.403, 8.743, 5.657], [2.076, 5.134, 8.017], [9.358, 0.05, 8.868], [3.682, 5.298, 8.239], [0.218, 3.483, 5.463], [10.279, 6.094, 5.774], [7.656, 1.917, 5.537], [4.616, 5.0, 11.41], [0.803, 5.072, 12.276], [5.165, 3.589, 12.011], [1.946, 2.714, 12.36], [0.621, 7.326, 6.397], [3.984, 5.146, 9.893], [4.665, 5.352, 18.755], [5.327, 9.074, 9.981], [6.699, 9.509, 10.783], [2.228, 7.192, 6.186], [9.731, 8.851, 13.143], [4.264, 2.882, 6.348], [7.805, 0.562, 6.402], [8.265, 0.832, 7.947], [8.79, 2.238, 10.969], [8.357, 3.31, 9.848], [5.874, 2.507, 9.916], [6.435, 10.212, 6.397], [4.238, 3.925, 7.605], [0.881, 6.644, 11.898], [4.31, 6.599, 7.485], [1.039, 6.714, 10.308], [3.308, 7.849, 7.195], [0.841, 3.573, 11.616], [1.055, 7.986, 9.257], [9.515, 0.993, 10.194], [7.058, 3.302, 6.085], [8.143, 8.76, 10.644], [2.081, 7.463, 12.64], [5.545, 3.432, 5.468], [0.199, 7.421, 7.981], [8.836, 9.419, 11.927], [4.408, 0.272, 20.757], [8.709, 8.542, 14.394], [4.294, 3.666, 22.896], [0.412, 3.669, 24.371], [5.583, 9.162, 20.2], [3.315, 6.884, 19.395], [5.709, 5.421, 22.414], [3.18, 5.416, 22.608], [2.854, 0.165, 24.419], [4.347, 7.808, 13.965], [6.958, 1.915, 23.997], [0.503, 5.438, 20.15], [8.431, 5.416, 22.609], [6.958, 8.915, 23.997], [2.598, 0.282, 16.944], [9.651, 0.114, 20.796], [0.508, 4.268, 15.464], [8.103, 7.165, 24.42], [5.663, 3.669, 24.369], [5.707, 1.919, 22.411], [3.128, 3.769, 18.71], [1.709, 8.914, 23.998], [1.545, 10.309, 19.783], [10.206, 6.139, 18.309], [1.708, 5.415, 23.999], [4.295, 7.166, 22.898], [6.954, 3.378, 19.85], [9.604, 7.15, 20.703], [1.708, 1.915, 23.997], [0.413, 0.169, 24.37], [0.15, 7.108, 15.869], [9.546, 3.666, 22.897], [9.545, 7.168, 22.897], [0.412, 7.171, 24.373], [0.458, 1.92, 22.413], [5.562, 10.122, 15.113], [10.08, 3.645, 20.675], [8.518, 7.245, 18.517], [5.941, 5.15, 20.284], [3.181, 8.915, 22.609], [2.63, 6.901, 17.545], [1.24, 5.64, 16.835], [8.104, 0.165, 24.419], [1.614, 7.377, 20.298], [8.358, 0.082, 18.945], [4.525, 3.639, 20.816], [2.853, 7.163, 24.421], [3.18, 1.918, 22.608], [9.706, 9.038, 18.556], [8.43, 8.917, 22.609], [3.254, 0.358, 18.719], [2.854, 3.665, 24.422], [1.038, 4.213, 18.412], [9.544, 0.167, 22.896], [4.542, 2.174, 18.558], [5.645, 1.993, 20.292], [2.48, 5.119, 20.136], [4.294, 0.167, 22.896], [5.662, 0.17, 24.369], [0.459, 5.421, 22.414], [8.43, 1.917, 22.607], [5.662, 7.169, 24.372], [0.319, 8.868, 20.325], [0.459, 8.919, 22.413], [6.933, 0.393, 20.296], [3.863, 8.804, 19.155], [6.959, 5.415, 23.998], [5.709, 8.919, 22.414], [4.955, 7.139, 20.732], [7.157, 8.698, 19.029], [8.104, 3.665, 24.421], [0.474, 1.751, 20.238], [2.372, 3.768, 14.656], [5.693, 1.184, 16.518], [7.519, 5.835, 19.375], [0.485, 9.77, 16.164], [2.066, 0.13, 11.629], [5.646, 9.523, 13.031], [8.75, 3.653, 17.948], [2.968, 4.122, 16.748], [7.671, 0.997, 17.304], [9.816, 1.518, 18.672], [7.995, 7.143, 10.637], [5.23, 10.296, 17.981], [5.882, 6.018, 11.508], [2.624, 5.94, 14.828], [5.052, 7.982, 16.534], [2.274, 2.123, 19.549], [7.791, 6.904, 16.69], [8.938, 6.514, 14.928]]}, "run_times": ["melt and quench of 2 cells with the learned potential PET-MAD, 64 runs (162 atoms): 2,281 to 5,493 s each on 4 vCPUs (AMD EPYC, Intel Xeon).", "r²SCAN relaxation, 128 runs (162 atoms): 98 to 1,058 s each on 16 vCPUs (AMD EPYC, Intel Xeon).", "HSE06 single point, 4 runs (162 atoms): 398 to 1,083 s each on 16 vCPUs (AMD EPYC, Intel Xeon)."]}